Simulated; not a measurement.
{"formula": "Rb4La3NpSe8", "space_group": "R-3m", "property": "Mössbauer parameters", "of": {"nucleus": "237Np"}, "method": {"name": "r²SCAN+rVV10", "program": "dft", "known_error": "In our tests its isomer shifts missed 6 measured ones by 6 mm/s on average, of a range of 92."}, "notes": ["The parameters are for atoms at rest. They are calculated with harder PAW data than usual. Velocities are for the γ ray of 59.54 keV. The coupling is eQVzz, for the ground level's tabulated quadrupole moment Q of +3886 mb (Stone, IAEA, INDC(NDS)-0833, 2021).", "The isomer shift is against NpAl₂, from the density at the nucleus by a straight line that is fitted to the measured shifts of 6 sites. So few sites, of which only one is in a metal, make the known error itself unsure. The one of Np(VI) was missed by 16 mm/s when it was left out of the fit. We haven't compared this nucleus's calculated couplings with measured ones.", "Spin–orbit coupling is left out, which can move the gradients at and beside Np. In our tests it moved some heavy elements' by next to nothing, and Bi's in Bi₂Se₃ by over half.", "The gradients are those of the magnetic state, whose order, uneven filling of the orbitals or slight distortion can give a site a gradient or an asymmetry that the structure's symmetry forbids.", "The remaining notes are on the crystal's structure and ground state.", "A partly filled 5f shell has several states in r²SCAN, and a calculation can end in one that is up to 0.1 eV per atom above the lowest, with another gap and another ranking of the magnetic orders.", "The ground state's moments on neptunium are the spins alone, without the orbital moments that spin–orbit coupling brings. The real moments on neptunium, and their order, may be quite different, or they may vanish.", "r²SCAN puts the filled 5f levels of neptunium too high and the empty ones too low, so the real gap may be much wider than r²SCAN's.", "With spin–orbit coupling a gap in r²SCAN+rVV10 is usually too narrow, so it needn't be nearer the real one than the gap without.", "r²SCAN+rVV10 can choose the wrong magnetic order, or give one to a crystal that really has none."], "caution": "The crystal's structure or ground state is in some doubt; see the notes after the results.", "structure": {"cell": {"a": 8.83, "c": 23.628}, "sites": [["Rb", "3a", 0, 0, 0], ["Rb", "9e", 0.5, 0, 0], ["La", "9d", 0.5, 0, 0.5], ["Np", "3b", 0, 0, 0.5], ["Se", "6c", 0, 0, 0.2353], ["Se", "18h", 0.1643, 0.8357, 0.5677]], "relaxed_in": "r²SCAN+rVV10", "starting_structure": "a calculated one from the Alexandria database"}, "values": {"sites": {"Np": {"isomer_shift_mm_per_s": 24, "quadrupole_coupling_mm_per_s": null}}}, "ground_state": {"method": "r²SCAN+rVV10", "program": "dft", "energy_above_hull_meV_per_atom": 1, "magnetic_order": "ferromagnetic", "kind_of_order_is_decided_in_this_method": false}, "notes_on_the_results": {"notes": ["At Np the calculation gives a quadrupole coupling eQVzz of +22.73 mm/s, from Vzz = +11.6 along c and η = 0, with Vzz in 10²¹ V/m².", "No quadrupole coupling is given as a value, since the f shell may be partly filled, and this calculation can't be relied on for which of its orbitals are filled.", "No hyperfine field is given, since at Np it usually comes mostly from the 5f electrons' orbital moment, which needs spin–orbit coupling.", "The remaining notes are on the crystal's structure and ground state.", "The magnetic order is undecided, since the lowest states are too close to rank with confidence.", "The gap depends on the order: in r²SCAN+rVV10 and on the same k-points, another state, with opposed spins and no net moment, has a gap that is 0.09 eV wider."]}, "run_times": {"this_property": ["r²SCAN+rVV10 single point with electric field gradients (16 atoms, 256 k-points, spin-polarised, 800 eV cutoff): 9.3 min on 16 vCPUs (Intel Xeon)."]}}